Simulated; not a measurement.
{"formula": "Cs2GdScS4", "space_group": "P-3m1", "property": "band gap", "method": {"name": "HSE06, without phonons or spin–orbit coupling", "program": "dft", "known_error": "In our tests on 150 semiconductors to which it gave 1 to 4 eV, HSE06 missed the measured gap by 0.3 eV on average, and was up to about 1 eV too narrow in ionic ones."}, "notes": ["Whether the gap is direct is judged in the zone of the magnetic cell, which is twice as large as the crystal's primitive cell and folds its bands.", "HSE06 with spin–orbit coupling isn't set up here for magnets.", "The remaining notes are on the crystal's structure and ground state.", "r²SCAN+rVV10 can choose the wrong magnetic order, or give one to a crystal that really has none."], "structure": {"cell": {"a": 3.981, "c": 15.936}, "sites": [["Cs", "2d", "1/3", "2/3", 0.2559], ["Gd", "1a", 0, 0, 0], ["Sc", "1b", 0, 0, 0.5], ["S", "2d", "1/3", "2/3", 0.584], ["S", "2d", "1/3", "2/3", 0.9039]], "relaxed_in": "r²SCAN+rVV10", "starting_structure": "a calculated one from the Open Quantum Materials Database"}, "values": {"band_gap_eV": 2.87, "gap_type": "direct", "least_direct_gap_eV": 2.87, "band_gap_with_spin_orbit_eV": null}, "ground_state": {"method": "r²SCAN+rVV10", "program": "dft", "energy_above_hull_meV_per_atom": 17, "band_gap_eV": 2.23, "magnetic_order": "antiferromagnetic"}, "run_times": {"this_property": ["HSE06 single point with band energies (16 atoms, 18 k-points, bands at 6 k-points, spin-polarised): 3.6 min on 16 vCPUs (Intel Xeon)."]}}